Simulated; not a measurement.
{"material": "amorphous LaTaO₄ on 4H-SiC", "family": "amorphous insulators on GaN and silicon carbide", "design": {"channel": "4H-SiC", "host": "La", "guest": "Ta", "share": 0.5, "nitrogen": 0}, "what": "band alignment of amorphous LaTaO₄ on 4H-SiC(0001)", "method": "The line-up is the mean of 10 stacks in r²SCAN, and the insulator's edges are the median of 6 vibrating cells in dielectric-dependent PBE0. All were quenched with the learned potential PET-MAD. The channel's edges are HSE06's, with spin–orbit coupling. The code is our DFT code, but for the channel's lattice and spin–orbit shift and the permittivity, which are VASP's. The interfaces are abrupt, with no interlayer. A stack has a gap if r²SCAN gives it over 0.3 eV at its one k-point. The others are averaged in, and the barriers are unsound if they are the majority. The optical permittivity is from r²SCAN in VASP.", "check_against_measurements": {"summary": "Barriers for holes were compared with 18 photoemission values from three groups, mostly of simple oxides on GaN. A change of insulator within one group's values was 0.63 eV off, against 1.03 eV for predicting no change, but among the metal oxides alone it was hardly better than predicting no change. Barriers for electrons failed the same check (1.6 eV off, no better than no change), and oxynitrides, the interface's own dipole and the other properties are unchecked.", "properties": {"barrier for holes": {"bar": "missed, with an error in a change of 0.63 eV, where 0.5 was allowed and predicting no change gives 1.03", "least_change_taken_as_resolved": "0.65 eV"}}, "failed": {"barrier for electrons": "an error in a change of 1.63 eV, against a bar of 0.50 and 1.60 for predicting no change"}}, "known_limit": "Against 12 measured cases on GaN and SiC, ten of this method's conduction edges were within about 0.8 eV, as often high as low. MgO's was about 3 eV too low, and that of an oxide of Al and Ti 1.5 eV too high. So a change in the barrier for electrons between insulators was no better than predicting none.", "caveats": ["By our own rule, a cell is partly crystallised if its cations' strongest Bragg peak is over half a perfect crystal's. Glassy ones have 0.15 to 0.4 of it, and some lie between.", "The hybrid's gaps of these glasses can miss those of real films by about 2 eV either way. Silica's is 9.9 eV against a measured 8.9 (Afanas'ev and Stesmans, 2000), and MgO's barriers on GaN are 2.3 eV for holes and 0.1 for electrons, against a measured 1.2 and 2.8 (Supardan and colleagues, 2019)."], "percent_of_stacks_with_a_gap": 100.0, "channel_gap_ev": 3.137, "values": {"electron_barrier_ev": 0.462, "hole_barrier_ev": 2.198, "insulator_gap_ev": 5.797, "density_g_cm3": 6.99, "optical_permittivity": 4.053}, "standard_errors_of_sampling": {"electron_barrier_ev": 0.114, "hole_barrier_ev": 0.096, "insulator_gap_ev": 0.065, "density_g_cm3": 0.058, "optical_permittivity": 0.033}, "partly_crystallised_but_counted_with_the_rest": {"stacks": "0 of 10", "cells_of_the_glass": "0 of 6"}, "definitions": "The barrier for holes is the channel's valence edge less the insulator's, and that for electrons is the insulator's conduction edge less the channel's. By our own rule, the glass's valence edge passes over one filled level for every 20 anions, which in oxides usually puts it 0.2 to 0.7 eV under the highest, and with nitrogen can put it further. Its conduction edge passes over up to as many empty levels that are spread over fewer than ten atoms.", "run_times": ["r²SCAN and HSE06 on the channel's crystal in our DFT code (8 atoms): 8 s on 16 vCPUs (Intel Xeon).", "melt, quench and vibrations of the glass with PET-MAD, 6 runs (96 atoms): 707 to 2,110 s each on 4 vCPUs (AMD EPYC, Intel Xeon).", "r²SCAN relaxation of the glass in our DFT code, 6 runs (96 atoms): 249 to 568 s each on 16 vCPUs (AMD EPYC).", "levels of the glass in our DFT code, once with HSE06 and twice with dielectric-dependent PBE0, 6 runs (96 atoms): 239 to 573 s each on 16 vCPUs (AMD EPYC, Intel Xeon).", "melt and quench of the insulator on the channel with PET-MAD, 10 runs (270 atoms): 1,051 to 1,424 s each on 16 vCPUs (AMD EPYC).", "r²SCAN relaxation of the stack in our DFT code, 10 runs (366 atoms): 294 to 514 s each on 16 vCPUs (AMD EPYC, Intel Xeon)."]}